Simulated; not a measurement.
{"formula": "Ca2TaWO6", "space_group": "P2_1/m", "property": "magnetic ground state among collinear orders", "method": {"name": "r²SCAN+U (U = 3 eV on W)", "program": "dft", "known_error": "On oxides and halides with a U in our tests, it told rightly whether a magnet has a net moment or is an antiferromagnet in 158 of 184, missed measured ordered moments by 0.3 μB on average, and gave an order to 10 of 11 that really have none. Its competing phases and elements may have used any of our builds. Put on one zero, their energies agreed within 0.13 meV per atom in nine of ten, but about one magnetic run in fifty ended in another state."}, "notes": ["The moments are spins alone, and a site's is that within a sphere whose radius is about 0.4 of its atom's shortest bond. That holds only a third to three quarters of a 4d or 5d ion's spin.", "The values with spin–orbit coupling rest on a further run, with no atom moved and the spins started along c. All the others leave it out.", "The gap in r²SCAN+U may be too narrow, but a U on Mo or W can also open a gap in a crystal that is really a metal.", "The magnetic orders were compared without spin–orbit coupling, which is strong on W, and can change which is lowest."], "caution": "Some of these results are doubtful; see the notes after them.", "structure": {"cell": {"a": 5.49, "b": 7.862, "c": 5.686, "beta": 90.19}, "sites": [["Ca", "2e", 0.0101, 0.25, 0.5449], ["Ca", "2e", 0.4902, 0.25, 0.0602], ["Ta", "2a", 0, 0, 0], ["W", "2d", 0.5, 0, 0.5], ["O", "2e", 0.6103, 0.25, 0.4521], ["O", "2e", 0.9079, 0.25, 0.9661], ["O", "4f", 0.1888, 0.0502, 0.2867], ["O", "4f", 0.2916, 0.0475, 0.8093]], "relaxed_in": "r²SCAN+U (U = 3 eV on W)", "starting_structure": "a calculated one from the Materials Project"}, "values": {"magnetic_order": "antiferromagnetic", "kind_of_order_is_decided_in_this_method": true, "net_moment_μB_per_formula_unit": 0.0, "site_moments_μB": {"W": [1.35, -1.35]}, "with_spin_orbit": {"sizes_of_spin_moments_μB": {"W": 1.33}}, "without_it_on_the_same_k_points": {"sizes_of_spin_moments_μB": {"W": 1.35}}, "list_of_orders": [{"order": "the ground state's order (spins opposed in all of the W–W pairs at 3.92 Å, none at 5.50 Å and all at 5.69 Å)", "energy_meV_per_magnetic_atom": -62}, {"order": "spins opposed in all of the W–W pairs at 3.92 Å, all at 5.50 Å and all at 5.69 Å", "energy_meV_per_magnetic_atom": -59}, {"order": "spins opposed in all of the W–W pairs at 3.92 Å, all at 5.50 Å and none at 5.69 Å", "energy_meV_per_magnetic_atom": -58}, {"order": "spins opposed in all of the W–W pairs at 3.92 Å, none at 5.50 Å and none at 5.69 Å", "energy_meV_per_magnetic_atom": -50}, {"order": "parallel spins", "energy_meV_per_magnetic_atom": 0}]}, "ground_state": {"method": "r²SCAN+U", "program": "dft", "energy_above_hull_meV_per_atom": 86}, "notes_on_the_results": {"notes": ["By their coarse meshes of k-points, the list's energies can be several meV off.", "Another structure of this formula, one from the Materials Project in space group P2_1/c, lies 21 meV per atom below the crystal.", "The lowest calculated mixture of competing phases rests on the fitted energy of W, with which that metal's compounds are usually off by 0.1 eV for each of its atoms, and seldom by over 0.3. Alloys and other metal-rich compounds of W are left out in r²SCAN+U, and one of them might lower the mixture.", "Spins are opposed in all of the W–W pairs at 3.93 Å and in none at 5.49 Å. The pairs that O bridges at over 140° are W–O–W at 3.93 Å (143°), all opposed.", "This is the lowest state found from 13 collinear starts. The list's distances and energies, per W, are from rougher runs with fewer k-points, on the structure relaxed from parallel spins. With the two compared states relaxed and with the full k-points, this state lies 71 meV per W below parallel spins. The list leaves out further states, from −39 up."]}}